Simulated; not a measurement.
{"formula": "CeCu2Al5", "space_group": "Immm", "property": "orbital make-up of the electronic states", "method": {"name": "r²SCAN, with Löwdin's projections of the states", "program": "our DFT code", "known_error": "In our tests on 61 crystals, our DFT code and VASP agreed within 0.05 eV on a centre and 1 point on a share nine times in ten, but another choice of orbitals often changes a share by 10 to 60% of itself, and typically moves a centre by 0.1 eV, or by 0.3 for an early metal's d and 0.7 for a metal's p."}, "notes": ["Our DFT code projects the states on free atoms' orbitals, made orthogonal by Löwdin's method, and our own script averages over energy, so counts and shares are approximate.", "A shell's centre is the mean energy of the middle 80% of its filled states, over all its element's atoms, and its marks are the means around their 10% and 90% points. Its count includes its share of the bonds, so a formally empty shell has one too.", "Energies are from the Fermi level, and states are counted down to −12 eV, or −17 for Ce 5d and Al 3p. A shell may have gaps between its marks, so its centre is a mean and needn't be a level. Weight in a distant band can pull a mark far out, and the centre too.", "Densities of states are of both spins, and are converged to about 5%, except beside narrow peaks and in dips. Those at the Fermi level are averaged over about 0.1 eV, so beside a steep edge they take in its tail.", "The rest of the states lies in shells that aren't named, such as most elements' outer s, or in no orbital, as between the atoms. Most metals' empty p shells aren't projected on, so their neighbours' counts and shares take in part of that weight.", "The d shell of Ce is wide enough to take in part of the neighbours' states, so its weight in the filled states and at the Fermi level can be too high.", "These states are calculated without spin–orbit coupling, which would split Ce 4f.", "The remaining notes are on the crystal's structure and ground state.", "r²SCAN leaves the 4f electron of trivalent Ce at the Fermi level, which can make an insulator a metal. A partly filled 4f shell has several states in r²SCAN, and a calculation can end in one that is up to 0.1 eV per atom above the lowest.", "r²SCAN can give a metal moments that are too large, or that the real one lacks, and can choose the wrong order."], "caution": "The crystal's structure or ground state is in some doubt; see the notes after the results.", "values": {"filled_shells": {"Ce 5d": {"electrons_per_atom": 2.3, "centre_eV": -2.51, "lower_mark_eV": -6.2, "upper_mark_eV": -0.4}, "Ce 4f": {"electrons_per_atom": 1.2, "centre_eV": -0.46, "lower_mark_eV": -1.5, "upper_mark_eV": -0.2}, "Cu 3d": {"electrons_per_atom": 9.7, "centre_eV": -4.34, "lower_mark_eV": -5.1, "upper_mark_eV": -3.3}, "Al 3p": {"electrons_per_atom": 2.3, "centre_eV": -3.78, "lower_mark_eV": -8.0, "upper_mark_eV": -1.0}}, "states_at_the_fermi_level_per_eV_per_atom": 0.32, "mean_states_per_eV_per_atom_in_ranges_from_the_fermi_level": {"−1.5 to 0 eV": 0.38, "−0.3 to 0 eV": 0.34, "0 to 0.3 eV": 0.28, "0 to 1.5 eV": 1.06}, "shares_at_the_fermi_level_percent": {"Al 3p": 35, "Ce 4f": 21, "Ce 5d": 20, "Cu 3d": 5, "the rest": 19}, "states_at_the_fermi_level_per_eV_per_atom_of_its_element": {"Ce 5d": 0.51, "Ce 4f": 0.54, "Cu 3d": 0.068, "Al 3p": 0.18}}, "structure": {"cell": {"a": 4.012, "b": 7.096, "c": 9.683}, "sites": [["Ce", "2a", 0, 0, 0], ["Cu", "4j", 0.5, 0, 0.2557], ["Al", "2d", 0.5, 0, 0.5], ["Al", "8l", 0, 0.1886, 0.3482]], "relaxed_in": "r²SCAN", "starting_structure": "a calculated one from the Alexandria database"}, "ground_state": {"method": "r²SCAN", "program": "our DFT code", "energy_above_hull_meV_per_atom": 0, "magnetic_order": "ferromagnetic", "kind_of_order_is_decided_in_this_method": false}, "notes_on_the_results": {"notes": ["Within 1.5 eV of the Fermi level the density of states, per eV and atom and averaged over about 0.1 eV, is highest (2.25) at +1.45 eV. Within 1.5 eV of the Fermi level it is lowest (0.26) at +0.20 eV.", "The remaining notes are on the crystal's structure and ground state.", "The magnetic order is undecided, since the lowest states are too close to rank with confidence.", "The magnetic order is in doubt, since the runs that ranked the orders may have filled the orbitals differently."]}, "run_times": {"this_property": ["Our DFT code, r²SCAN single point with density of states (8 atoms, 10×10×10 k-mesh, 19×19×19 k-mesh for the density of states, spin-polarised): 2.9 min on 16 vCPUs (Intel Xeon)."]}}